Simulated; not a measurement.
{"formula": "Pt3Ga5Si", "space_group": "C2/c", "property": "orbital make-up of the electronic states", "method": {"name": "r²SCAN, with Löwdin's projections of the states", "program": "our DFT code", "known_error": "In our tests on 61 crystals, our DFT code and VASP agreed within 0.05 eV on a centre and 1 point on a share nine times in ten, but another choice of orbitals often changes a share by 10 to 60% of itself, and typically moves a centre by 0.1 eV, or by 0.3 for an early metal's d and 0.7 for a metal's p."}, "notes": ["Our DFT code projects the states on free atoms' orbitals, made orthogonal by Löwdin's method, and our own script averages over energy, so counts and shares are approximate.", "A shell's centre is the mean energy of the middle 80% of its filled states, over all its element's atoms, and its marks are the means around their 10% and 90% points. Its count includes its share of the bonds, so a formally empty shell has one too.", "Energies are from the Fermi level, and states are counted down to −12 eV, or −17 for Ga 4s, Ga 4p and Si 3p. A shell may have gaps between its marks, so its centre is a mean and needn't be a level. Weight in a distant band can pull a mark far out, and the centre too.", "Densities of states are of both spins, and are converged to about 5%, except beside narrow peaks and in dips. Those at the Fermi level are averaged over about 0.1 eV, so beside a steep edge they take in its tail.", "The rest of the states lies in shells that aren't named, such as most elements' outer s, or in no orbital, as between the atoms. Most metals' empty p shells aren't projected on, so their neighbours' counts and shares take in part of that weight.", "These states are calculated without spin–orbit coupling, which would split Pt 5d."], "structure": {"cell": {"a": 13.161, "b": 5.924, "c": 8.345, "beta": 108.77}, "sites": [["Pt", "4a", 0, 0, 0], ["Pt", "8f", 0.1583, 0.4839, 0.3293], ["Ga", "4e", 0, 0.7536, 0.25], ["Ga", "8f", 0.1679, 0.2509, 0.5893], ["Ga", "8f", 0.1702, 0.2445, 0.0803], ["Si", "4e", 0, 0.2348, 0.25]], "relaxed_in": "r²SCAN", "starting_structure": "a calculated one from the Alexandria database"}, "values": {"filled_shells": {"Pt 5d": {"electrons_per_atom": 8.9, "centre_eV": -4.25, "lower_mark_eV": -6.3, "upper_mark_eV": -2.5}, "Ga 4s": {"electrons_per_atom": 1.1, "centre_eV": -6.98, "lower_mark_eV": -10.0, "upper_mark_eV": -1.8}, "Ga 4p": {"electrons_per_atom": 2.0, "centre_eV": -4.17, "lower_mark_eV": -8.9, "upper_mark_eV": -0.6}, "Si 3p": {"electrons_per_atom": 2.6, "centre_eV": -4.08, "lower_mark_eV": -7.9, "upper_mark_eV": -0.7}}, "states_at_the_fermi_level_per_eV_per_atom": 0.37, "mean_states_per_eV_per_atom_in_ranges_from_the_fermi_level": {"−1.5 to 0 eV": 0.38, "−0.3 to 0 eV": 0.36, "0 to 0.3 eV": 0.34, "0 to 1.5 eV": 0.27}, "shares_at_the_fermi_level_percent": {"Ga 4p": 49, "Pt 5d": 20, "Ga 4s": 11, "Si 3p": 11, "the rest": 9}, "states_at_the_fermi_level_per_eV_per_atom_of_its_element": {"Pt 5d": 0.22, "Ga 4s": 0.076, "Ga 4p": 0.32, "Si 3p": 0.37}}, "ground_state": {"method": "r²SCAN", "program": "our DFT code", "energy_above_hull_meV_per_atom": 1, "magnetic_order": "none"}, "notes_on_the_results": {"notes": ["Within 1.5 eV of the Fermi level the density of states, per eV and atom and averaged over about 0.1 eV, is highest (0.41) at −1.15 eV. Within 1.5 eV of the Fermi level it is lowest (0.18) at the upper end of that range."]}, "run_times": {"this_property": ["Our DFT code, r²SCAN single point with density of states (18 atoms, 245 k-points, 1,296-point k-mesh for the density of states): 86 s on 16 vCPUs (AMD EPYC)."]}}